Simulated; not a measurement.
{"formula": "CeSe4Cl6", "space_group": "P-1", "property": "effective masses", "method": {"name": "r²SCAN+rVV10 without spin–orbit coupling or phonons, as the bare bands' conductivity masses, averaged over each edge's carriers at 300 K", "program": "The DFT code and BoltzTraP2 26.3.1"}, "notes": ["A carrier's mass is the harmonic mean over directions.", "The distance to the next band is the least at one k-point, among the states within 0.1 eV of the edge.", "A density-of-states mass gives the effective density of states at 300 K, and can lie under the conductivity mass where a band isn't parabolic.", "Values are capped at 50 mₑ. A heavier mass is only rough, and the interpolation's noise can make it far too light.", "Coordinates of k are in the reciprocal axes of the conventional cell."], "caution": "Some of these results are doubtful; see the notes after them.", "structure": {"cell": {"a": 7.242, "b": 7.302, "c": 8.103, "alpha": 60.79, "beta": 83, "gamma": 60.57}, "sites": [["Ce", "1a", 0, 0, 0], ["Se", "2i", 0.3409, 0.239, 0.3036], ["Se", "2i", 0.3776, 0.8613, 0.5039], ["Cl", "2i", 0.0264, 0.7824, 0.8068], ["Cl", "2i", 0.1301, 0.268, 0.7338], ["Cl", "2i", 0.4082, 0.6696, 0.1571]], "relaxed_in": "r²SCAN+rVV10", "starting_structure": "a calculated one from the Alexandria database"}, "values": {"electron_mass_mₑ": "over 50", "electron_masses_by_direction_mₑ": {"at 26° from a": "over 50", "at 16° from [1−11]": "over 50", "at 13° from b": "over 50"}, "electron_density_of_states_mass_mₑ": 24, "effective_density_of_conduction_states_at_300_K_per_cm3": 2.9e+21, "conduction_bottom_at": "zone-boundary point k = (0.5, 0.5, 0.5)", "distance_to_the_next_conduction_band_eV": 0.03, "hole_mass_mₑ": 3.3, "hole_masses_by_direction_mₑ": {"at 8° from [10−1]": 2.0, "at 16° from b": 3.5, "at 17° from [1−11]": 9.4}, "hole_density_of_states_mass_mₑ": 4.4, "effective_density_of_valence_states_at_300_K_per_cm3": 2.3e+20, "valence_top_at": "zone-boundary point k = (0, 0, 0.5)", "distance_to_the_next_valence_band_eV": 0.08}, "ground_state": {"method": "r²SCAN+rVV10", "program": "dft", "energy_above_hull_meV_per_atom": 30, "magnetic_order": "none"}, "notes_on_the_results": {"notes": ["Electrons, whose edge lies at the zone-boundary point k = (0.5, 0.5, 0.5): 75 mₑ at 26° from a, 97 at 16° from [1−11] and 100 at 13° from b, with a harmonic mean of 90. Their density-of-states mass, with all bands and valleys, is 23.6 mₑ. At the edge's own wavevector, the next band lies 0.03 eV higher. Among the states within 0.1 eV of the edge, that vertical distance is no smaller.", "HSE06 puts the conduction bottom at zone-boundary point k = (0, 0.5, 0), so the electrons' masses may differ from these.", "The conduction band may be cerium's 4f, which r²SCAN misplaces.", "The remaining notes are on the crystal's structure and ground state.", "The crystal's relaxation moved far from the starting structure.", "In our tests on crystals of molecules, so narrow a gap in r²SCAN+rVV10 was typically 25 to 40% narrower than HSE06's, which may itself be too narrow."], "on_the_method": {"known_error": "We have no test on crystals of molecules or on bands as narrow as its electrons' and holes', whose masses depend strongly on the functional, and whose real carriers often hop as small polarons."}}, "run_times": {"this_property": ["r²SCAN+rVV10 single point with band energies, 5 runs (11 atoms, 36 k-points): from 9 s (bands at 120 k-points) to 31 s (bands at 320 k-points) on 16 vCPUs (Intel Xeon), summing to 1.9 min.", "BoltzTraP2, band interpolation and Boltzmann transport (11 atoms, 11 bands, 470 irreducible k-points): 9 s on 4 vCPUs (AMD EPYC).", "Together these used 30 vCPU-minutes."]}}